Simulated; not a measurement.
{"formula": "CsAlMo2O8", "space_group": "P-3m1", "property": "Bader charges", "method": {"name": "r²SCAN, with Bader's analysis of the density", "program": "our DFT code", "known_error": "In our tests on over 100 crystals, our DFT code's and VASP's mean charges of an element differed by 0.01 e in the median, and by about 0.3 e at most, in perchlorates, where our DFT code's match a calculation with all the electrons."}, "notes": ["Sites are numbered by element in the order of the structure's list, and are given only where an element's atoms differ by 0.05 e or more.", "A Bader charge is not an oxidation state: in a salt it's usually smaller, and in an alloy it also counts how the atoms share the space.", "Our own script averages the atoms' charges, and gives any maximum of the density on a bond between two like atoms of a non-metal or metalloid to those atoms.", "The remaining notes are on the crystal's structure and ground state.", "In a wide-gap oxide of Ti, V, Nb, Ta, Mo or W, the gap in r²SCAN is typically 0 to 15% below the measured edge of absorption, by our tests."], "values": {"mean_charges_e": {"Cs": 0.91, "Al": 2.62, "Mo": 2.75, "O": -1.13}, "charges_of_unlike_sites_e": {"O1": -0.96, "O2": -1.18}, "mean_basin_volumes_Å3": {"Cs": 35.1, "Al": 3.2, "Mo": 11.5, "O": 17.6}}, "structure": {"cell": {"a": 5.579, "c": 8.07}, "sites": [["Cs", "1a", 0, 0, 0], ["Al", "1b", 0, 0, 0.5], ["Mo", "2d", "1/3", "2/3", 0.2957], ["O", "2d", "1/3", "2/3", 0.0821], ["O", "6i", 0.1584, 0.8416, 0.3629]], "relaxed_in": "r²SCAN", "starting_structure": "a measured one from the Crystallography Open Database"}, "ground_state": {"method": "r²SCAN", "program": "our DFT code", "energy_above_hull_meV_per_atom": 0, "magnetic_order": "none"}, "notes_on_the_results": {"notes": ["The basins leave out 7% of the cell, where the density is under 0.001 electrons per bohr³."]}, "run_times": {"this_property": ["Our DFT code, r²SCAN single point with Bader charges (12 atoms, 240 k-points): 12 s on 4 vCPUs (AMD EPYC)."]}}